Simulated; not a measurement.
{"formula": "Ca12Cu5In", "space_group": "Immm", "property": "relaxed structure and formation energy", "method": {"name": "r²SCAN", "program": "dft", "known_error": "On alloys and other crystals with few anions or none in our tests, it missed measured formation enthalpies by 0.05 eV per atom and volumes by 1.5% on average. Its competing phases and elements may have used any of our builds. Put on one zero, their energies agreed within 0.13 meV per atom in nine of ten, but about one magnetic run in fifty ended in another state."}, "notes": ["A learned potential took the relaxation's first steps, and DFT finished it. No distortion of lower symmetry was looked for, except any that an order of spins or orbitals brings, so the crystal may be unstable against one.", "The hull is built from a list of measured and predicted phases of these elements, in the same method. Most of those were relaxed by a learned potential and then loosely by DFT, which in a few left the potential's cell as it was.", "In our tests the cohesive energies of 22 transition metals missed by 0.4 eV per atom on average, and a compound carries its elements' errors in proportion.", "The states at the Fermi level are averaged over about 0.1 eV.", "A label such as Ca1 counts that element's sites, in the structure's order.", "The formation energy is relative to fcc Ca, fcc Cu and tetragonal In.", "Our list of phases has no other structure of this formula, so none was compared."], "values": {"formation_energy_eV_per_atom": -0.111, "energy_above_hull_meV_per_atom": 44, "cohesive_energy_eV_per_atom": 2.71, "band_gap_eV": 0.0, "states_at_fermi_level_per_eV_per_atom": 0.7, "unenhanced_sommerfeld_coefficient_mJ_per_K2_per_mol_of_atoms": 1.64, "density_g_per_cm3": 2.88, "volume_Å3_per_atom": 29.29, "magnetic_order": "none", "dimensions_of_bonding": 3, "is_polar": false, "nearest_neighbours_Å": {"Cu–Cu": 2.43, "Ca–Cu": 2.98, "Ca–In": 3.48}, "neighbours": {"Ca1": "3 Cu (1 at 3.07, 1 at 3.11 and 1 at 3.53 Å), 1 In at 3.48 Å and 9 Ca at 3.67 to 3.83 Å", "Ca2": "3 Cu (2 at 2.98 and 1 at 3.00 Å), 1 In at 3.49 Å and 10 Ca at 3.67 to 3.95 Å", "Ca3": "4 Cu (2 at 3.04, 1 at 3.36 and 1 at 3.40 Å), 9 Ca at 3.68 to 3.95 Å and 1 In at 3.80 Å", "Cu1": "8 Ca (4 at 3.11 and 4 at 3.36 Å)", "Cu2": "1 Cu at 2.51 Å and 8 Ca (4 at 2.98, 2 at 3.07 and 2 at 3.40 Å)", "Cu3": "1 Cu at 2.43 Å and 8 Ca (2 at 3.00, 4 at 3.04 and 2 at 3.53 Å)", "In": "12 Ca (4 at 3.48, 4 at 3.49 and 4 at 3.80 Å) [icosahedron]"}, "lowest_mixture_of_other_formulas": [{"formula": "Ca2Cu", "space_group": "Pnma", "share_of_atoms": 0.722, "formation_energy_eV_per_atom": -0.084, "structure_is_from": "the Materials Project"}, {"formula": "Ca8In3", "space_group": "P-1", "share_of_atoms": 0.204, "formation_energy_eV_per_atom": -0.423, "structure_is_from": "the Materials Project"}, {"formula": "CaCu", "space_group": "P2_1/m", "share_of_atoms": 0.074, "formation_energy_eV_per_atom": -0.108, "structure_is_from": "the Materials Project"}], "energy_above_that_mixture_meV_per_atom": 44}, "structure": {"cell": {"a": 9.808, "b": 10.03, "c": 10.717}, "sites": [["Ca", "8l", 0, 0.1908, 0.2289], ["Ca", "8m", 0.3009, 0, 0.3257], ["Ca", "8n", 0.2866, 0.1836, 0], ["Cu", "2a", 0, 0, 0], ["Cu", "4g", 0, 0.3748, 0], ["Cu", "4j", 0.5, 0, 0.1132], ["In", "2c", 0.5, 0.5, 0]], "relaxed_in": "r²SCAN", "before_relaxation": {"source": "a calculated one from the Alexandria database", "space_group": "Immm", "cell": {"a": 9.797, "b": 9.98, "c": 10.836}, "sites": [["Ca", "8l", 0, 0.1919, 0.2333], ["Ca", "8m", 0.3015, 0, 0.3265], ["Ca", "8n", 0.2834, 0.1834, 0], ["Cu", "2a", 0, 0, 0], ["Cu", "4g", 0, 0.3676, 0], ["Cu", "4j", 0.5, 0, 0.1149], ["In", "2c", 0.5, 0.5, 0]]}}, "notes_on_the_results": {"notes": ["The relaxed crystal is itself among the listed phases, one from Alexandria.", "No moments survive from a start with parallel spins."]}, "run_times": {"relaxation_and_ground_state": ["The learned potential PET-MAD, first guess at the structure, which DFT may not use (18 atoms): 10 s on 4 vCPUs (AMD EPYC).", "r²SCAN single point, 2 runs (18 atoms): 43 s (72 k-points, light settings) and 58 s (3×3×3 k-mesh, spin-polarised) on 4 vCPUs (Intel Xeon).", "r²SCAN single point, 2 runs (18 atoms): 20 s (72 k-points, spin-polarised, light settings) and 31 s (192 k-points) on 16 vCPUs (Intel Xeon).", "r²SCAN relaxation (18 atoms, 72 k-points, 4 steps): 34 s on 16 vCPUs (Intel Xeon).", "r²SCAN single point with band energies (18 atoms, 96 k-points, bands at 90 k-points): 71 s on 16 vCPUs (Intel Xeon).", "Together these used 49 vCPU-minutes."]}}